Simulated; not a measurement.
{"material": "amorphous In₅₃Ga₂₇Zn₂₀ oxide", "family": "amorphous oxide semiconductors", "design": {"base": "In", "second": "Zn", "second_percent": 20, "third": "Ga", "third_percent": 27, "fourth": null, "fourth_percent": 0}, "nominal_atomic_percent": {"Ga": 11.25, "In": 22.08, "O": 58.33, "Zn": 8.33}, "method": "One cell of this glass, which learned potentials quenched from the melt and DFT then relaxed. One cell's values scatter about the glass's. Springs kept the hot anions from pairing. So fast a quench leaves more disorder than a real glass has, and the composition may really crystallise or unmix. VASP then calculated the cells in r²SCAN+rVV10 at one k-point, without spin. A cell counts as relaxed if no force is over 0.15 eV/Å. A learned potential proposes how the ions follow a strain or a field, and directions in which it slides are pinned. That can leave one cell's modulus a fifth too high. The moduli are Voigt's averages, an upper bound. Neighbours are counted within 1.32 times the cation's usual distance to its three nearest anions, and their means are over the cations. The mean bond length averages each kind of bond's median. The formation energy is from the elements' crystals and molecules, whose runs had their own cutoff and k-meshes, with no correction. The electrons' responses are plain r²SCAN's. ε∞ is from our DFT code, by perturbation theory on a 3×3×3 mesh, with the cells as VASP had relaxed them. The ions' part of κ is VASP's, with Born charges from a finite field at one k-point. The spectrum is VASP's, of independent electrons on a 3×3×3 mesh, with the empty bands raised by HSE06's shift. Tauc's line is fitted where α is 30,000 to 200,000 per cm, and no gap is given where it ends well below the cells' lowest transitions. The index is at 633 nm, from our DFT code's ε∞, with that spectrum's dispersion.", "check_against_measurements": {"summary": "Against measurements on dense films and bulk glasses of oxides and oxynitrides, this method's mean error, and its root-mean-square error in a change, were: density 1% low and 5% (45 cases); Young's modulus 18% low and 21% (29 cases); index 1% high and 3% (34 cases); dielectric constant κ 3% low and 37% (76 cases); Tauc gap 13% low and 23% (31 cases, and 1 with no value). Over amorphous materials of all sorts, they were 1% high and 2% for 50 bond lengths, and 1% high and 13% for 53 coordination numbers. No formation energy or thermal conductivity was compared. Those cases had ε∞ from VASP's finite field at one k-point, so the index and κ with our DFT code's ε∞ haven't been compared with measurements.", "properties": {"density": {"bar": "met", "least_change_taken_as_resolved": "12%"}, "Young's modulus": {"bar": "missed, with an error in a change of 21% (23% among films), against a bar of 11% and 64% for predicting no change", "least_change_taken_as_resolved": "26%"}, "refractive index": {"bar": "missed, with an error in a change of 4.1% among films, against a bar of 3.5% and 19% for predicting no change", "least_change_taken_as_resolved": "7%"}, "dielectric constant κ": {"bar": "missed, with an error in a change of 37% (45% among films), against a bar of 15% and 90% for predicting no change", "least_change_taken_as_resolved": "57%"}, "mean bond length": {"bar": "missed, with an error in a change of 2.7% among films, against a bar of 2% and 22% for predicting no change", "least_change_taken_as_resolved": "4%"}, "mean coordination number": {"bar": "missed, with an error in a change of 13% (15% among films), against a bar of 10% and 69% for predicting no change", "least_change_taken_as_resolved": "17%"}}}, "atoms_in_the_cell": {"Ga": 11, "In": 21, "O": 57, "Zn": 9}, "density_g_per_cm3": 6.317, "youngs_modulus_gpa": 106.269, "mean_coordination": 5.098, "mean_bond_length_angstrom": 2.066, "formation_energy_ev_per_atom": -1.797, "static_dielectric_constant": 15.733, "refractive_index": 2.126, "bulk_modulus_gpa": 109.414, "shear_modulus_gpa": 39.708, "electronic_dielectric_constant": 4.279, "hse06_gap_between_levels_at_gamma_ev": 2.499, "failures": [], "structure_from_the_learned_potential": {"cubic_cell_side_angstrom": 10.748, "positions_angstrom": {"Ga": [[9.826, 2.636, 9.806], [7.951, 5.533, 10.373], [0.91, 1.39, 7.66], [6.03, 1.983, 6.14], [2.98, 6.912, 0.556], [8.69, 10.371, 7.457], [3.403, 4.678, 5.896], [8.684, 0.553, 0.515], [2.775, 10.113, 9.731], [5.326, 9.503, 0.548], [8.15, 0.523, 4.659]], "In": [[6.355, 1.398, 9.404], [5.553, 9.84, 3.965], [9.233, 6.472, 7.211], [9.612, 5.462, 4.104], [6.281, 4.735, 7.889], [8.135, 8.222, 4.646], [5.469, 7.224, 5.836], [10.385, 8.094, 1.817], [2.074, 1.999, 0.422], [0.222, 5.595, 10.408], [10.449, 2.03, 2.54], [2.733, 9.781, 2.521], [6.223, 1.433, 2.181], [3.059, 6.926, 8.128], [8.242, 8.545, 9.895], [4.841, 4.344, 0.434], [2.787, 2.065, 4.551], [1.352, 7.331, 4.894], [5.916, 4.119, 4.117], [0.253, 10.434, 5.031], [1.688, 4.599, 2.533]], "O": [[8.471, 1.441, 9.603], [4.646, 5.687, 7.202], [1.474, 4.103, 0.463], [1.309, 9.033, 6.181], [10.624, 1.634, 0.427], [9.324, 8.443, 8.101], [8.772, 7.218, 2.884], [2.16, 6.106, 6.393], [7.649, 6.07, 8.669], [6.598, 8.192, 0.376], [2.235, 0.994, 8.89], [2.272, 10.655, 0.665], [6.932, 3.639, 6.278], [5.283, 3.235, 2.27], [7.969, 1.262, 6.535], [3.852, 8.36, 1.254], [1.825, 2.065, 2.604], [1.171, 7.188, 0.629], [3.548, 0.07, 4.413], [6.453, 1.377, 4.376], [2.04, 8.587, 9.033], [0.711, 6.384, 3.186], [9.379, 9.624, 0.578], [2.611, 3.574, 7.268], [7.643, 9.999, 3.398], [10.274, 4.079, 2.62], [7.46, 6.666, 5.941], [9.215, 6.848, 0.114], [10.68, 2.873, 8.21], [9.795, 1.334, 4.349], [9.061, 9.842, 5.663], [9.88, 4.539, 6.087], [4.548, 2.976, 5.368], [3.163, 8.213, 4.087], [10.014, 7.18, 5.365], [0.682, 9.485, 3.156], [4.147, 8.436, 7.071], [4.855, 10.531, 2.116], [2.221, 4.08, 4.487], [4.598, 5.645, 4.641], [4.625, 10.059, 9.64], [1.436, 1.196, 5.912], [3.554, 5.584, 1.814], [8.326, 1.879, 1.847], [7.823, 4.453, 3.586], [5.189, 1.299, 7.65], [7.237, 10.047, 8.574], [10.446, 0.037, 7.884], [3.712, 6.023, 9.892], [0.221, 5.934, 8.393], [6.282, 3.579, 9.591], [9.225, 4.183, 10.623], [3.943, 2.584, 10.381], [6.785, 5.327, 1.014], [6.692, 0.336, 0.428], [6.23, 9.323, 5.845], [5.978, 7.735, 3.54]], "Zn": [[8.888, 2.973, 6.335], [7.044, 7.132, 1.952], [4.235, 6.89, 3.105], [8.329, 3.929, 1.809], [0.458, 8.948, 8.028], [5.478, 9.774, 7.729], [3.583, 2.449, 8.447], [3.153, 9.496, 5.779], [0.857, 4.491, 7.212]]}}, "structure_relaxed_by_dft": {"cubic_cell_side_angstrom": 10.714, "positions_angstrom": {"Ga": [[9.784, 2.608, 9.758], [7.895, 5.488, 10.348], [0.907, 1.411, 7.625], [6.031, 1.983, 6.137], [2.976, 6.889, 0.541], [8.646, 10.337, 7.444], [3.396, 4.657, 5.866], [8.659, 0.531, 0.507], [2.751, 10.075, 9.699], [5.305, 9.477, 0.556], [8.129, 0.538, 4.642]], "In": [[6.3, 1.415, 9.405], [5.535, 9.834, 3.964], [9.212, 6.455, 7.18], [9.586, 5.444, 4.079], [6.277, 4.754, 7.844], [8.103, 8.201, 4.628], [5.435, 7.211, 5.801], [10.354, 8.053, 1.809], [2.083, 1.979, 0.402], [0.21, 5.553, 10.374], [10.432, 2.002, 2.534], [2.713, 9.781, 2.53], [6.203, 1.44, 2.175], [3.025, 6.878, 8.098], [8.202, 8.48, 9.856], [4.821, 4.335, 0.427], [2.798, 2.058, 4.526], [1.343, 7.326, 4.869], [5.907, 4.121, 4.102], [0.247, 10.409, 5.036], [1.691, 4.596, 2.512]], "O": [[8.416, 1.426, 9.558], [4.616, 5.658, 7.168], [1.508, 4.072, 0.434], [1.305, 9.006, 6.178], [10.598, 1.612, 0.41], [9.296, 8.411, 8.074], [8.742, 7.188, 2.878], [2.141, 6.083, 6.354], [7.631, 6.085, 8.649], [6.563, 8.145, 0.374], [2.21, 1.013, 8.888], [2.247, 10.606, 0.668], [6.938, 3.641, 6.256], [5.245, 3.23, 2.27], [7.933, 1.259, 6.53], [3.839, 8.332, 1.271], [1.841, 1.996, 2.589], [1.164, 7.149, 0.613], [3.561, 0.077, 4.427], [6.415, 1.371, 4.362], [2.031, 8.536, 9.016], [0.716, 6.38, 3.154], [9.361, 9.567, 0.562], [2.585, 3.553, 7.251], [7.622, 9.983, 3.365], [10.271, 4.056, 2.595], [7.425, 6.64, 5.933], [9.178, 6.804, 0.134], [10.578, 2.876, 8.126], [9.772, 1.373, 4.369], [9.025, 9.813, 5.64], [9.858, 4.544, 6.057], [4.539, 2.989, 5.361], [3.152, 8.208, 4.079], [9.98, 7.175, 5.339], [0.663, 9.47, 3.155], [4.125, 8.398, 7.065], [4.819, 10.519, 2.114], [2.201, 4.058, 4.46], [4.58, 5.639, 4.603], [4.603, 10.04, 9.612], [1.457, 1.191, 5.888], [3.544, 5.559, 1.804], [8.312, 1.86, 1.852], [7.815, 4.423, 3.576], [5.161, 1.307, 7.64], [7.202, 9.997, 8.573], [10.414, 0.047, 7.848], [3.748, 6.003, 9.852], [0.242, 5.933, 8.366], [6.304, 3.612, 9.565], [9.195, 4.155, 10.585], [3.994, 2.535, 10.349], [6.739, 5.299, 1.038], [6.669, 0.324, 0.439], [6.221, 9.307, 5.843], [5.961, 7.732, 3.54]], "Zn": [[8.894, 2.96, 6.354], [7.017, 7.099, 1.954], [4.216, 6.897, 3.07], [8.316, 3.903, 1.803], [0.452, 8.916, 8.017], [5.459, 9.715, 7.73], [3.589, 2.434, 8.407], [3.142, 9.485, 5.794], [0.853, 4.492, 7.159]]}}, "run_times": ["r²SCAN response to a field in our DFT code, 4 runs (96 to 101 atoms): 26 to 32 s each on one H100."]}